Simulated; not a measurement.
{"formula": "Pb2InI5", "space_group": "I4/mcm", "property": "band gap under pressure", "method": {"name": "r²SCAN+rVV10, from cells of slightly less and more volume with the shape and atoms relaxed, at 0 K", "program": "dft", "known_error": "In our tests of r²SCAN on nine mostly stiff crystals without moments, the gap's dE/d ln V was on average 1.0 eV from the measured one and its dE/dP 7 meV per GPa, though a soft crystal's error per GPa can be many times that."}, "notes": ["The slopes leave out spin–orbit coupling, which can change them.", "The remaining notes are on the crystal's structure and ground state.", "Without spin–orbit coupling, the gap in r²SCAN+rVV10 of a halide of Tl or Pb is typically about 10% too narrow.", "With spin–orbit coupling a gap in r²SCAN+rVV10 is usually too narrow, so it needn't be nearer the real one than the gap without."], "caution": "Some of these results are doubtful; see the notes after them.", "structure": {"cell": {"a": 8.856, "c": 15.089}, "sites": [["Pb", "8h", 0.1605, 0.6605, 0], ["In", "4a", 0, 0, 0.25], ["I", "4c", 0, 0, 0], ["I", "16l", 0.1565, 0.6565, 0.3575]], "relaxed_in": "r²SCAN+rVV10", "starting_structure": "a calculated one from the Materials Project"}, "values": {"gap_slope_with_pressure_meV_per_GPa": -53.2, "gap_slope_with_log_volume_eV": 1.11, "least_direct_gap_slope_with_log_volume_eV": 0.96, "hydrostatic_bulk_modulus_GPa": 20.9}, "ground_state": {"method": "r²SCAN+rVV10", "program": "dft", "energy_above_hull_meV_per_atom": 16, "band_gap_eV": 2.05, "band_gap_with_spin_orbit_eV": 1.64, "magnetic_order": "none"}, "notes_on_the_results": {"notes": ["With 2% less and more volume (steps of 0.02 in ln V), and the shape and atoms relaxed, the pressure changes by +0.45 and −0.39 GPa, which is a bulk modulus of 20.9 GPa. Each 1% of volume changes a by 0.27% and c by 0.46%.", "The r²SCAN+rVV10 gap changes by −24 meV when squeezed and by +20 meV when stretched, so dE/d ln V is 1.11 eV and dE/dP is −53.2 meV per GPa.", "The least direct gap changes by −21 meV when squeezed and by +17 meV when stretched, so its dE/d ln V is 0.96 eV and its dE/dP is −46.1 meV per GPa.", "A slope of under 1 eV in the volume is within the method's error, so even its sign is unsure."]}, "run_times": {"this_property": ["r²SCAN+rVV10 relaxation in a fixed cell, 5 runs (16 atoms, 75 k-points): from 10 s (1 step) to 17 s (3 steps) on 16 vCPUs (AMD EPYC), summing to 70 s.", "r²SCAN+rVV10 single point with band energies, 3 runs (16 atoms, 16 k-points, bands at 16 k-points): 9 to 10 s each on 16 vCPUs (AMD EPYC), summing to 28 s.", "Together these used 26 vCPU-minutes."]}}